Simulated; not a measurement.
{"formula": "Ti2Sb", "space_group": "P4/nmm", "property": "altermagnetism and spin splitting", "method": {"name": "r²SCAN", "program": "dft", "known_error": "Its classing of a given order agreed with a second analysis for all 137 antiferromagnets in our tests, so it is as sure as the calculated order and structure."}, "notes": ["The values leave out spin–orbit coupling."], "caution": "The crystal's structure or ground state is in some doubt; see the notes after the results.", "values": {"is_altermagnet": false, "largest_spin_moment_within_a_sphere_μB": 0.88}, "structure": {"origin_choice": 2, "cell": {"a": 3.956, "c": 7.328}, "sites": [["Ti", "2a", 0.75, 0.25, 0], ["Ti", "2c", 0.25, 0.25, 0.3413], ["Sb", "2c", 0.25, 0.25, 0.7231]], "relaxed_in": "r²SCAN", "starting_structure": "a calculated one from the Alexandria database"}, "ground_state": {"method": "r²SCAN", "program": "dft", "energy_above_hull_meV_per_atom": 17, "magnetic_order": "antiferromagnetic"}, "notes_on_the_results": {"notes": ["In the calculated order, spins are opposed in all of the Ti2–Ti2 pairs at 3.64 Å and in none at 3.96 Å. An element's sites are numbered as they come in the structure. The real crystal's pattern can be another.", "It isn't an altermagnet, since a translation takes one spin's atoms to the other's, which makes the two spins' bands the same at every k-point. None of the orders that were searched is one.", "The remaining notes are on the crystal's structure and ground state.", "The crystal's relaxation began in space group C2/m with 6 atoms in the primitive cell, and ended within 0.03 Å of the higher symmetry of space group P4/nmm.", "The crystal lies 17 meV per atom above another structure of this formula, one from our own calculations in space group Cmce.", "Only some starts reach its moments, and DFT often gives such a metal moments that the real one lacks, so this one's may not be real."]}}